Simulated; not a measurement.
{"formula": "ScTi3Rh12", "space_group": "P4/mmm", "property": "electric field gradients and quadrupole couplings", "method": {"name": "r²SCAN", "program": "dft", "known_error": "In our tests on 74 crystals, 83 quadrupole couplings of various elements lay typically 10% from the measured ones, and within 25% four times in five, though small ones can be far off."}, "notes": ["The gradients are for atoms at rest. Vzz is the tensor's principal value of largest size. A coupling is the size of eQVzz/h, for the isotope's tabulated quadrupole moment Q (Stone, IAEA, INDC(NDS)-0833, 2021). A site's number counts its element's sites in the structure's order."], "caution": "Some of these results are doubtful; see the notes after them.", "structure": {"cell": {"a": 3.838, "c": 15.376}, "sites": [["Sc", "1a", 0, 0, 0], ["Ti", "1b", 0, 0, 0.5], ["Ti", "2g", 0, 0, 0.2515], ["Rh", "1c", 0.5, 0.5, 0], ["Rh", "1d", 0.5, 0.5, 0.5], ["Rh", "2h", 0.5, 0.5, 0.253], ["Rh", "4i", 0, 0.5, 0.1311], ["Rh", "4i", 0, 0.5, 0.3764]], "relaxed_in": "r²SCAN", "starting_structure": "a guess, made by putting other elements into another crystal's structure, and relaxing or resizing it with learned potentials"}, "values": {"sites": {"Sc": {"Vzz_1e21_V_per_m2": 0.22, "asymmetry": 0.0, "Vzz_axis": "along c", "isotope": "45Sc", "quadrupole_coupling_size_MHz": 1.18, "highest_NQR_line_MHz": 0.254}, "Ti1": {"Vzz_1e21_V_per_m2": null}, "Ti2": {"Vzz_1e21_V_per_m2": -0.04}, "Rh1": {"Vzz_1e21_V_per_m2": -6.21, "asymmetry": 0.0}, "Rh2": {"Vzz_1e21_V_per_m2": -3.16, "asymmetry": 0.0}, "Rh3": {"Vzz_1e21_V_per_m2": -3.37, "asymmetry": 0.0}, "Rh4": {"Vzz_1e21_V_per_m2": -4.65, "asymmetry": 0.02}, "Rh5": {"Vzz_1e21_V_per_m2": -3.4, "asymmetry": 0.05}}}, "ground_state": {"method": "r²SCAN", "program": "dft", "energy_above_hull_meV_per_atom": 3, "magnetic_order": "none"}, "notes_on_the_results": {"notes": ["In 10²¹ V/m², Vzz comes out as +0.01 (asymmetry 0.00) at Ti1. That isn't given as a value, since it changes much with the k-points.", "At Ti2, Rh1, Rh2, Rh3, Rh4 and Rh5, a coarser mesh of k-points may change the gradient by up to a quarter, or by 0.04 × 10²¹ V/m² where it is small.", "At Ti2 the asymmetry comes out as 0.00, and 49Ti's coupling and highest NQR line as 0.222 and 0.047 MHz. Only Vzz is given as a value, and it shows only that the gradient is near zero, since in a metal so small a one may be mostly the k-mesh's noise."]}, "run_times": {"this_property": ["r²SCAN single point with electric field gradients (16 atoms, 864 k-points): 26 s on 16 vCPUs (Intel Xeon).", "r²SCAN single point with electric field gradients (16 atoms, 392 k-points): 51 s on 4 vCPUs (Intel Xeon).", "Together these used 10 vCPU-minutes."]}}